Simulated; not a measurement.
{"material": "AlN with Zn on 16.7% of the cation sites and Ti on 16.7% of the cation sites, as a (0001) film at 0% biaxial strain", "wanted": "its permittivity, stiffness and piezoelectric constants", "series": ["AlN with 8 X on cation sites and 8 Ti on cation sites, in a cell of 48 formula units, as a film at 0% strain: the element X changes", "AlN with n Zn on cation sites and n Ti on cation sites, in a cell of 48 formula units, as a film at 0% strain: the number n changes", "AlN with 8 Zn on cation sites and 8 X on cation sites, in a cell of 48 formula units, as a film at 0% strain: the element X changes", "AlN with 8 Zn on cation sites and 8 Ti on cation sites, in a cell of 48 formula units, as a film: the strain changes"], "method": "Plane-wave PAW DFT in our DFT code, at 0 K, in a neutral periodic cell of 48 formula units, Al32Zn8Ti8N48, with a smooth cutoff centred at 570 eV (510 in HSE06). Structures were searched with the learned potential PET-MAD, and relaxed on the forces of r²SCAN+rVV10. The cations are in one fixed quasi-random arrangement. The film is a bulk cell with no surfaces, whose plane is held at this strain from the same composition's stress-free wurtzite phase (positive is tensile). Its height is free. Values in r²SCAN, PBEsol and LDA are each relaxed again in that functional, on its own lattice. Gaps are between the last filled and the first empty level on four k-points that include Γ, after a search for lower electronic states, and HSE06's are on the r²SCAN+rVV10 structures. Optical permittivities and Born charges are by perturbation theory, on k-points that our DFT code refines. The ions' harmonic response, the stiffness and the Berry phases are by finite differences on the k-point (¼, ¼, ¼).", "definitions": "Permittivities are relative and at fixed strain, stiffnesses are at fixed field, and piezoelectric constants are the proper ones. All are those of one domain, with no part from moving walls, hopping defects or a change of phase. Axis 3 is c, from a cation to the anion that it bonds along c, and the tensors are averaged about it. d33f = e33/C33 and e31f = e31 − e33·C13/C33 are a clamped film's, kt² = e33²/(e33² + ε₀·ε33·C33), and the sound speed is the longitudinal one at open circuit. Stiffnesses are the slopes of the stress in the strained state, and C13 is that of σ3. The effective polar frequency is that at which one vibration with all the Born charges' strength would give the ions' part of the permittivity. The shifts are means along axis 3, for a field or a strain along it, and linearity is tested only there. Coordinations are Hoppe's effective ones.", "known_errors": ["Mean errors of r²SCAN+rVV10 against measurements at room temperature, with marks that were set beforehand: undoped wurtzites' stiffness, 5% on 15 values (mark 10%); undoped wurtzites' piezoelectric constants, 17% on 6 values (mark 20%); undoped wurtzites' static permittivity, 8% on 5 values (mark 15%); AlScN's stiffness, 5% on 14 values (mark 10%) and 8% on 6 changes with doping (mark 50%); AlScN's piezoelectric constants e, 10% on 11 values (mark 20%) and 22% on 2 changes with doping (mark 50%); AlScN's piezoelectric constants d, 13% on 7 values (mark 30%); d33 in wurtzite alloys other than AlScN, 57% on 4 values (mark 30%), which misses; their gain in d33, 37% on 6 changes with doping (mark 50%); AlN alloys' coupling, 36% on 7 values (mark 30%) and 65% on 2 changes with doping (mark 50%), which misses; AlN alloys' sound speed, 6% on 5 values (mark 7%) and 20% on 3 changes with doping (mark 50%); AlN alloys' static permittivity, 19% on 8 values (mark 20%); wurtzites' optical permittivity, 12% on 11 values (mark 10%) and 37% on 5 changes with doping (mark 50%), which misses.", "For AlN and its alloys alone, the sizes were off by these amounts: static permittivity −35 to +15% (9 values); constants e −13 to +24% (14 values); constants d −22 to +28% (9 values); coupling −4 to +94% (7 values); stiffness −16 to +14% (19 values); optical permittivity −6 to −3% (3 values).", "Most alloys' measured values are films' or resonators', and laboratories differ by up to about half, so that error may not all be the method's. Strained films, GaN's piezoelectric constants and hosts other than AlN, GaN and ZnO weren't checked against measurements.", "Against denser k-meshes, in three alloys, the semilocal permittivities, stiffnesses and e33 moved by 0.2% at most, and the shears' e by under 2%.", "In 8 polar cells VASP, along our DFT code's patterns of shifts, differed on average by 12.6% in the ions' part of ε33, 1.2% in e33 and 0.3% in C33.", "In 12 nitride alloys, the standard deviation between two or three quasi-random arrangements was 0 to 8% in e33, 1 to 12% in d33f and 0 to 5% in ε33."], "phases": {"wurtzite": {"static_permittivity_33": {"r²SCAN+rVV10": 12.3, "r²SCAN": 12.35, "PBEsol": 13.28, "LDA": 12.98}, "static_permittivity_11": {"r²SCAN+rVV10": 9.9, "r²SCAN": 9.94, "PBEsol": 10.58, "LDA": 10.34}, "optical_permittivity_33": {"r²SCAN+rVV10": 5.59, "r²SCAN": 5.56, "PBEsol": 6.18, "LDA": 6.12}, "optical_permittivity_11": {"r²SCAN+rVV10": 5.29, "r²SCAN": 5.26, "PBEsol": 5.79, "LDA": 5.74}, "e33_C_per_m2": {"r²SCAN+rVV10": 1.61, "r²SCAN": 1.53, "PBEsol": 1.7, "LDA": 1.82}, "e31_C_per_m2": {"r²SCAN+rVV10": -0.54, "r²SCAN": -0.51, "PBEsol": -0.58, "LDA": -0.62}, "e15_C_per_m2": {"r²SCAN+rVV10": -0.24, "r²SCAN": -0.22, "PBEsol": -0.26, "LDA": -0.28}, "d33f_pm_per_V": {"r²SCAN+rVV10": 5.42, "r²SCAN": 5.14, "PBEsol": 6.21, "LDA": 6.36}, "e31f_C_per_m2": {"r²SCAN+rVV10": -1.21, "r²SCAN": -1.13, "PBEsol": -1.34, "LDA": -1.45}, "thickness_coupling_kt2_percent": {"r²SCAN+rVV10": 7.4, "r²SCAN": 6.7, "PBEsol": 8.3, "LDA": 9.1}, "C33_GPa": {"r²SCAN+rVV10": 297, "r²SCAN": 298, "PBEsol": 274, "LDA": 286}, "C11_GPa": {"r²SCAN+rVV10": 341, "r²SCAN": 339, "PBEsol": 319, "LDA": 336}, "C12_GPa": {"r²SCAN+rVV10": 144, "r²SCAN": 140, "PBEsol": 140, "LDA": 149}, "C13_GPa": {"r²SCAN+rVV10": 122, "r²SCAN": 119, "PBEsol": 121, "LDA": 130}, "C44_GPa": {"r²SCAN+rVV10": 97, "r²SCAN": 97, "PBEsol": 88, "LDA": 92}, "sound_speed_along_c_km_per_s": {"r²SCAN+rVV10": 9.11, "r²SCAN": 9.1, "PBEsol": 8.8, "LDA": 8.9}, "gap_eV": {"r²SCAN+rVV10": 1.57, "r²SCAN": 1.58, "PBEsol": 1.35, "LDA": 1.32, "HSE06": 2.49}, "lattice_constants_A": {"r²SCAN+rVV10": [3.164, 5.029], "r²SCAN": [3.168, 5.039], "PBEsol": [3.168, 5.029], "LDA": [3.142, 4.985]}, "what_explains_them_in_r²SCAN+rVV10": {"c_over_a": 1.59, "mean_u": 0.3833, "least_and_most_buckling_of_a_column_A": [0.46, 0.67], "volume_per_cation_site_A3": 21.79, "density_g_per_cm3": 3.876, "by_element": {"Al": {"coordination": 3.9, "bond_A": 1.89, "bader_charge_e": 2.5, "born_charge_11_33_e": [2.67, 2.81], "shift_against_N_pm_per_MV_per_cm": 0.25, "shift_against_N_pm_per_percent_of_strain": 0.95}, "Zn": {"coordination": 3.9, "bond_A": 2.023, "bader_charge_e": 1.11, "born_charge_11_33_e": [1.84, 2.0], "shift_against_N_pm_per_MV_per_cm": 0.31, "shift_against_N_pm_per_percent_of_strain": 1.04}, "Ti": {"coordination": 3.9, "bond_A": 1.92, "bader_charge_e": 2.04, "born_charge_11_33_e": [3.51, 3.84], "shift_against_N_pm_per_MV_per_cm": 0.33, "shift_against_N_pm_per_percent_of_strain": 1.72}, "N": {"coordination": 3.9, "bond_A": 1.911, "bader_charge_e": -2.19, "born_charge_11_33_e": [-2.67, -2.85]}}, "mean_stress_in_the_plane_GPa": 0.0, "effective_polar_frequency_11_33_per_cm": [612, 538], "ions'_part_of_the_permittivity_33": {"linear": 6.7, "between fields of ±1 MV/cm": 6.69}, "with_the_ions_clamped": {"e33_C_per_m2": -0.71, "C33_GPa": 422}, "ions'_part_of_e33_C_per_m2": {"linear": 2.32, "between strains of ±0.5%": 2.32}}}}, "changes": {"from": "AlN with Zn on 16.7% of the cation sites and Ti on 16.7% of the cation sites, stress-free", "the wurtzite phase's static permittivity along c": {"r²SCAN+rVV10": 0.0, "r²SCAN": 0.0, "PBEsol": 0.0, "LDA": 0.0, "methods_agree_on_the_sign": "too close to tell"}, "the wurtzite phase's e33, in C/m²": {"r²SCAN+rVV10": 0.0, "r²SCAN": 0.0, "PBEsol": 0.0, "LDA": 0.01, "methods_agree_on_the_sign": "too close to tell"}, "the wurtzite phase's d33 with its plane clamped, in pm/V": {"r²SCAN+rVV10": 0.0, "r²SCAN": -0.01, "PBEsol": 0.01, "LDA": 0.01, "methods_agree_on_the_sign": "too close to tell"}, "the wurtzite phase's thickness coupling kt², in %": {"r²SCAN+rVV10": 0.0, "r²SCAN": 0.0, "PBEsol": 0.1, "LDA": 0.0, "methods_agree_on_the_sign": "too close to tell"}, "the wurtzite phase's C33, in GPa": {"r²SCAN+rVV10": 0, "r²SCAN": 0, "PBEsol": 0, "LDA": 0, "methods_agree_on_the_sign": "too close to tell"}}, "r²SCAN+rVV10_structure_of_the_wurtzite_phase": {"cell_A": [[9.491, 0.0, 0.0], [0.0, 10.959, 0.0], [0.0, 0.0, 10.058]], "fractional_positions": {"Al": "0.9958 0.0026 0.9997; 0.1654 0.2458 0.0021; 0.0032 0.1636 0.2514; 0.9960 0.0030 0.5035; 0.1664 0.2466 0.5048; 0.9998 0.1673 0.7501; 0.1647 0.4124 0.7465; 0.9966 0.6700 0.2557; 0.1648 0.9244 0.2511; 0.9986 0.4986 0.5084; 0.9930 0.6676 0.7449; 0.1648 0.9233 0.7488; 0.3304 0.1647 0.2518; 0.5008 0.4099 0.2508; 0.5009 0.2457 0.5032; 0.3337 0.4981 0.0008; 0.5040 0.7516 0.9923; 0.5016 0.9249 0.2549; 0.5068 0.7560 0.5033; 0.5008 0.9163 0.7499; 0.8339 0.2447 0.9961; 0.6657 0.1624 0.2531; 0.6671 0.0000 0.5008; 0.8334 0.2451 0.5030; 0.6665 0.1643 0.7462; 0.8307 0.4140 0.7469; 0.6636 0.4992 0.9945; 0.8325 0.9232 0.2547; 0.6682 0.4989 0.5047; 0.8319 0.7548 0.5027; 0.6679 0.6671 0.7507; 0.8329 0.9197 0.7509", "Zn": "0.1677 0.4093 0.2543; 0.3406 0.9974 0.0014; 0.3393 0.0045 0.5040; 0.3344 0.1624 0.7473; 0.5037 0.4127 0.7477; 0.3370 0.6716 0.7488; 0.6670 0.9965 0.0003; 0.8252 0.7578 0.9980", "Ti": "0.0000 0.4989 0.9933; 0.1631 0.7549 0.9951; 0.1655 0.7548 0.5014; 0.4993 0.2476 0.9950; 0.3351 0.6680 0.2384; 0.3334 0.4965 0.5013; 0.8361 0.4127 0.2486; 0.6701 0.6685 0.2470", "N": "0.9981 0.0006 0.1908; 0.1640 0.2407 0.1883; 0.9989 0.1669 0.4399; 0.1615 0.4177 0.4532; 0.9988 0.0037 0.6899; 0.1548 0.2533 0.6896; 0.0000 0.1685 0.9409; 0.1692 0.4150 0.9410; 0.9928 0.5088 0.1871; 0.1591 0.7531 0.1942; 0.9963 0.6632 0.4443; 0.1507 0.9128 0.4378; 0.9973 0.5001 0.6968; 0.1524 0.7560 0.6887; 0.0039 0.6611 0.9343; 0.1557 0.9153 0.9388; 0.3327 0.9982 0.2059; 0.5019 0.2474 0.1938; 0.3323 0.1803 0.4373; 0.5073 0.4154 0.4391; 0.3325 0.9865 0.6979; 0.5104 0.2443 0.6849; 0.3314 0.1743 0.9510; 0.4977 0.4196 0.9538; 0.3436 0.5017 0.1928; 0.5037 0.7549 0.1891; 0.3398 0.6703 0.4344; 0.5127 0.9116 0.4382; 0.3229 0.4976 0.6842; 0.5118 0.7513 0.6863; 0.3323 0.6659 0.9615; 0.5023 0.9060 0.9339; 0.6682 0.0011 0.2029; 0.8341 0.2470 0.1894; 0.6693 0.1672 0.4404; 0.8354 0.4152 0.4406; 0.6687 0.9999 0.6886; 0.8341 0.2502 0.6908; 0.6702 0.1748 0.9349; 0.8303 0.4139 0.9419; 0.6673 0.4956 0.1903; 0.8348 0.7540 0.2059; 0.6694 0.6643 0.4383; 0.8349 0.9178 0.4440; 0.6792 0.5059 0.6879; 0.8321 0.7519 0.6902; 0.6591 0.6588 0.9405; 0.8439 0.9224 0.9338"}}, "run_times": ["one phase's search with PET-MAD, and its r²SCAN+rVV10 relaxations in our DFT code, 2 runs (96 atoms): 131 to 194 s each on 8 vCPUs (AMD EPYC).", "one phase's r²SCAN+rVV10 relaxations in our DFT code as a clamped film, with starts and steps from PET-MAD (96 atoms): 273 s on 8 vCPUs (Intel Xeon).", "r²SCAN+rVV10 relaxations and responses to fields and strains, for 1 phase, in our DFT code (96 atoms): 774 s on 16 vCPUs (AMD EPYC).", "the phases relaxed again in r²SCAN, in our DFT code, with steps from PET-MAD (96 atoms): 120 s on 8 vCPUs (Intel Xeon).", "r²SCAN relaxations and responses to fields and strains, for 1 phase, in our DFT code (96 atoms): 752 s on 16 vCPUs (Intel Xeon).", "the phases relaxed again in PBEsol, in our DFT code, with steps from PET-MAD (96 atoms): 70 s on 8 vCPUs (Intel Xeon).", "PBEsol relaxations and responses to fields and strains, for 1 phase, in our DFT code (96 atoms): 806 s on 16 vCPUs (Intel Xeon).", "the phases relaxed again in LDA, in our DFT code, with steps from PET-MAD (96 atoms): 85 s on 8 vCPUs (Intel Xeon).", "LDA relaxations and responses to fields and strains, for 1 phase, in our DFT code (96 atoms): 457 s on 16 vCPUs (Intel Xeon).", "HSE06 single points in our DFT code, with a search for lower electronic states (96 atoms): 140 s on 16 vCPUs (AMD EPYC)."]}